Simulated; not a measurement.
{"formula": "NbW3(PO4)6", "space_group": "P1", "property": "refractive index and optical absorption", "method": {"name": "r²SCAN+U by independent particles, moved to HSE06's gap, without excitons, local fields, phonons or spin–orbit coupling", "program": "dft", "known_error": "We have no test on magnets, and in our tests on 54 other crystals with direct gaps over 1.2 eV, it missed the refractive index measured below the gap by 3% on average."}, "notes": ["Those differ slightly, which adds to the error of any difference between the runs, and can by itself fail a check.", "In a magnet one shift for all transitions is crude, and those within an ion's own shell, which colour many such crystals, are missing. If p, d or f levels of W form a band edge, spin–orbit coupling mixes them, which can brighten a weak or forbidden transition, though not one that parity forbids.", "Spin–orbit coupling, which is left out, may change the gap and this spectrum.", "The onsets share the error of HSE06's gap. In our one test on a magnet of a 4d or 5d metal HSE06's gap was about 2 eV wider than the measured one, and in 44 magnetic insulators of 3d metals it missed by 0.7 eV on average.", "Coordinates of k are in the reciprocal axes of the conventional cell.", "The remaining notes are on the crystal's structure and ground state.", "The gap in r²SCAN+U may be too narrow, but a U on Mo or W can also open a gap in a crystal that is really a metal.", "The magnetic orders were compared without spin–orbit coupling, which is strong on W, and can change which is lowest.", "r²SCAN+U can choose the wrong magnetic order, or give one to a crystal that really has none.", "With a U, an order of the d orbitals can distort a crystal far more than it really does."], "caution": "Some of these results are doubtful; see the notes after them.", "values": {"refractive_index_at_long_wavelengths": 2.14, "electronic_permittivity": 4.59, "refractive_index_at_589_nm": 1.81, "refractive_index_at_589_nm_by_polarisation": {"nearly perpendicular to the ab plane": 1.77, "at 52° from b": 1.82, "at 22° from a": 1.86}, "birefringence_at_long_wavelengths": 0.148, "birefringence_at_589_nm": 0.092, "abbe_number": null, "onset_of_direct_absorption_at_1_per_μm_eV": 0.56, "onset_above_band_gap_eV": 0.11, "onset_of_direct_absorption_at_10_per_μm_eV": 3.76, "direct_absorption_at_589_nm_per_μm": 1.8, "efficiency_of_an_ideal_solar_cell_0.5_μm_thick_by_direct_absorption_percent": 8.9}, "structure": {"cell": {"a": 8.638, "b": 8.665, "c": 8.871, "alpha": 61.23, "beta": 61.58, "gamma": 60.24}, "sites": [["Nb", "1a", 0, 0, 0], ["W", "1a", 0.217, 0.2113, 0.3554], ["W", "1a", 0.4962, 0.5032, 0.5039], ["W", "1a", 0.7149, 0.7174, 0.8554], ["P", "1a", 0.1135, 0.8222, 0.6744], ["P", "1a", 0.3267, 0.6042, 0.1749], ["P", "1a", 0.3858, 0.1153, 0.6804], ["P", "1a", 0.6035, 0.8959, 0.1774], ["P", "1a", 0.8252, 0.3881, 0.6757], ["P", "1a", 0.889, 0.3273, 0.1797], ["O", "1a", 0.0755, 0.2609, 0.2162], ["O", "1a", 0.1034, 0.8549, 0.8363], ["O", "1a", 0.1636, 0.7939, 0.1456], ["O", "1a", 0.1813, 0.969, 0.4976], ["O", "1a", 0.2053, 0.1039, 0.8413], ["O", "1a", 0.2616, 0.4527, 0.2098], ["O", "1a", 0.2676, 0.6299, 0.6666], ["O", "1a", 0.3408, 0.1718, 0.5068], ["O", "1a", 0.3597, 0.5692, 0.3492], ["O", "1a", 0.4236, 0.2792, 0.6612], ["O", "1a", 0.4575, 0.0854, 0.2048], ["O", "1a", 0.5024, 0.6018, 0.0176], ["O", "1a", 0.5463, 0.9342, 0.694], ["O", "1a", 0.5679, 0.7326, 0.3509], ["O", "1a", 0.5964, 0.8851, 0.0176], ["O", "1a", 0.6373, 0.4357, 0.6504], ["O", "1a", 0.7262, 0.3501, 0.3527], ["O", "1a", 0.7955, 0.9, 0.1439], ["O", "1a", 0.8257, 0.5498, 0.694], ["O", "1a", 0.8459, 0.2092, 0.8409], ["O", "1a", 0.8813, 0.5017, 0.0197], ["O", "1a", 0.9024, 0.1618, 0.1447], ["O", "1a", 0.9288, 0.8327, 0.69], ["O", "1a", 0.9776, 0.3465, 0.5046]], "relaxed_in": "r²SCAN+U (U = 3 eV on W)", "starting_structure": "a calculated one from the Materials Project"}, "ground_state": {"method": "r²SCAN+U", "program": "dft", "energy_above_hull_meV_per_atom": 15, "magnetic_order": "ferromagnetic"}, "notes_on_the_results": {"notes": ["Every transition is moved down by 0.18 eV, which makes the least direct gap 0.52 eV, as in HSE06. The band gap in HSE06 is 0.45 eV, and without phonons nothing is absorbed between the two.", "The transition across r²SCAN+U's least direct gap, at the zone-boundary point k = (0.5, 0.5, 0), is weak: its Kane energy 2|p|²/m is 0.03 eV, as a mean over polarisations. That is summed over the 2 transitions within about 0.03 eV of the lowest. No transition at that point up to 3.0 eV higher has a mean Kane energy of 1 eV.", "The polarisations' onsets lie close together: their spread, from where one reaches 1 per μm to where all do, is 0.04 eV.", "Up to 8 eV, the mean ε₂, smoothed, has peaks of 2.4 at 0.7 eV, 0.32 at 1.9 eV and 3.4 at 4.4 eV.", "Light of 589 nm lies above the direct gap, so the index there is the real part of a complex one, which we haven't tested and which can change fast with the wavelength. The mean index rises by 0.0647 from 656 to 486 nm, for an Abbe number of 12.6, which doesn't count, since the crystal absorbs at or near those wavelengths.", "Sunlight (AM1.5G) offers 66.8 mA/cm² above the band gap of 0.45 eV, of which a film 500 nm thick on a mirror, with no reflection at its front, absorbs 49.8 by direct transitions. With only the radiative loss of a perfect absorber with that gap, a film's efficiency would be 8.9%.", "Where absorption is strong near so narrow a direct gap, a small error in that gap changes the index greatly, even at long wavelengths. So the index, the permittivity and any birefringence may be far off.", "HSE06 can hold up moments and open a false gap in a compound of a 4d or 5d metal that is really a metal, as many ruthenates and molybdates are.", "The remaining notes are on the crystal's structure and ground state.", "The crystal's relaxation began in space group R3 with 34 atoms in the primitive cell, and didn't keep that symmetry.", "Started from a learned potential's guess instead, DFT relaxes the crystal into another form, with space group P1 and 14.17 Å³ per atom, which is 15 meV per atom lower.", "The crystal lies 15 meV per atom above another structure of this formula, one from the Materials Project in space group P1 too but with its atoms arranged differently."]}, "run_times": {"this_property": ["HSE06 single point with band energies (34 atoms, 3×3×3 k-mesh, bands at 8 k-points, spin-polarised): 3.1 min on 32 vCPUs (AMD EPYC).", "PBEsol+U single point, 2 runs (34 atoms, 8 k-points, spin-polarised): 36 to 37 s each on 4 vCPUs (AMD EPYC).", "PBEsol+U search for the lowest filling of the orbitals (34 atoms, 8 k-points, spin-polarised, light settings): 7.5 min on 4 vCPUs (AMD EPYC).", "HSE06 single point with band energies (34 atoms, 3×3×3 k-mesh, bands at 8 k-points, spin-polarised): 13 min on 32 vCPUs (AMD EPYC).", "r²SCAN+U single point with independent-particle optics, 2 runs (34 atoms, 108 k-points, spin-polarised): 4.4 min (1 k-point for the optics, 64 empty bands) and 80 min (123 empty bands) on 16 vCPUs (AMD EPYC).", "Together these used 32 vCPU-hours."]}}